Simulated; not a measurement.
{"formula": "HfAu4Al3", "space_group": "R-3m", "property": "orbital make-up of the electronic states", "method": {"name": "r²SCAN, with Löwdin's projections of the states", "program": "our DFT code", "known_error": "In our tests on 61 crystals, our DFT code and VASP agreed within 0.05 eV on a centre and 1 point on a share nine times in ten, but another choice of orbitals often changes a share by 10 to 60% of itself, and typically moves a centre by 0.1 eV, or by 0.3 for an early metal's d and 0.7 for a metal's p."}, "notes": ["Our DFT code projects the states on free atoms' orbitals, made orthogonal by Löwdin's method, and our own script averages over energy, so counts and shares are approximate.", "A shell's centre is the mean energy of the middle 80% of its filled states, over all its element's atoms, and its marks are the means around their 10% and 90% points. Its count includes its share of the bonds, so a formally empty shell has one too.", "Energies are from the Fermi level, and states are counted down to −12 eV, or −17 for Hf 5d and Al 3p. A shell may have gaps between its marks, so its centre is a mean and needn't be a level. Weight in a distant band can pull a mark far out, and the centre too.", "Densities of states are of both spins, and are converged to about 5%, except beside narrow peaks and in dips. Those at the Fermi level are averaged over about 0.1 eV, so beside a steep edge they take in its tail.", "The rest of the states lies in shells that aren't named, such as most elements' outer s, or in no orbital, as between the atoms. Most metals' empty p shells aren't projected on, so their neighbours' counts and shares take in part of that weight.", "These states are calculated without spin–orbit coupling, which would split Au 5d and Hf 5d."], "structure": {"cell": {"a": 4.396, "c": 24.408}, "sites": [["Hf", "3a", 0, 0, 0], ["Au", "6c", 0, 0, 0.129], ["Au", "6c", 0, 0, 0.3891], ["Al", "3b", 0, 0, 0.5], ["Al", "6c", 0, 0, 0.2535]], "relaxed_in": "r²SCAN", "starting_structure": "a calculated one from the Alexandria database"}, "values": {"filled_shells": {"Hf 5d": {"electrons_per_atom": 3.2, "centre_eV": -2.83, "lower_mark_eV": -7.1, "upper_mark_eV": -0.4}, "Au 5d": {"electrons_per_atom": 9.6, "centre_eV": -5.83, "lower_mark_eV": -7.3, "upper_mark_eV": -4.1}, "Al 3p": {"electrons_per_atom": 2.4, "centre_eV": -4.57, "lower_mark_eV": -8.6, "upper_mark_eV": -0.8}}, "states_at_the_fermi_level_per_eV_per_atom": 0.27, "mean_states_per_eV_per_atom_in_ranges_from_the_fermi_level": {"−1.5 to 0 eV": 0.36, "−0.3 to 0 eV": 0.29, "0 to 0.3 eV": 0.27, "0 to 1.5 eV": 0.32}, "shares_at_the_fermi_level_percent": {"Al 3p": 34, "Hf 5d": 31, "Au 5d": 14, "the rest": 22}, "states_at_the_fermi_level_per_eV_per_atom_of_its_element": {"Hf 5d": 0.67, "Au 5d": 0.077, "Al 3p": 0.25}}, "ground_state": {"method": "r²SCAN", "program": "our DFT code", "energy_above_hull_meV_per_atom": 95, "magnetic_order": "none"}, "notes_on_the_results": {"notes": ["Within 1.5 eV of the Fermi level the density of states, per eV and atom and averaged over about 0.1 eV, is highest (0.54) at +1.35 eV. Within 1.5 eV of the Fermi level it is lowest (0.24) at +0.35 eV.", "The remaining notes are on the crystal's structure and ground state.", "The crystal's relaxation began in space group C2/m with 8 atoms in the primitive cell, and ended within 0.03 Å of the higher symmetry of space group R-3m."]}, "run_times": {"this_property": ["Our DFT code, r²SCAN single point with density of states (8 atoms, 500 k-points, 2,592-point k-mesh for the density of states): 41 s on 16 vCPUs (AMD EPYC)."]}}